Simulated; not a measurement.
{"formula": "Bi2Te3", "space_group": "R-3m", "property": "point defect", "of": {"defect": "Mg on Bi's site"}, "method": {"name": "HSE06 supercell at one k-point, with the atoms relaxed from where r²SCAN+rVV10 left them after a search in PBEsol, and corrected for its size, with r²SCAN+rVV10's changes of energy in a larger supercell of 95 atoms", "program": "VASP 6.6.1, with our DFT code for the band gap and the permittivities, and pydefect 0.10.1 for the correction", "known_error": "Only two deep acceptors' levels were checked, which were 0.06 and 0.13 eV deeper than measured; those tests had no larger supercell and no relaxation in the hybrid."}, "notes": ["Charges from +1 to −1 were calculated, in a supercell of 50 atoms whose images lie 11.6 Å apart. There, at one mean-value k-point, away from Γ, VASP relaxed 13 defect structures with PBEsol, and then, with r²SCAN+rVV10, the best at each charge that the defect held. A relaxation stops, often at its first step in the second functional, once it is predicted to gain under 4 meV more in the first or 8 meV in the second, and that gain is counted. One that runs out of steps may have up to 50 meV left. The size correction (after Kumagai and Oba) uses a static permittivity of 23 to 101 by axis.", "A shallow level's depth isn't the hybrid's own, since the model takes its mass and permittivity from the study in r²SCAN.", "The remaining notes are on the crystal's structure and ground state.", "The ground state's two gaps alone don't show whether spin–orbit coupling has inverted the bands.", "Without spin–orbit coupling, the gap in r²SCAN+rVV10 of a compound of Pb, Bi or Po can be far wider than the real one, as it is in PbTe and Bi₂Te₃.", "With spin–orbit coupling a gap in r²SCAN+rVV10 is usually too narrow, unless the bands are inverted, so it needn't be nearer the real one than the gap without."], "caution": "Some of these results are doubtful; see the notes after them.", "values": {"host_band_gap_eV": 0.87, "stable_charges": [0, -1], "transition_levels": [{"charges": "0/-1", "above_valence_band_eV": 0.0, "below_conduction_band_eV": 0.87, "kind": "shallow acceptor"}]}, "structure": {"cell": {"a": 4.393, "c": 31.468}, "sites": [["Bi", "6c", 0, 0, 0.3982], ["Te", "3a", 0, 0, 0], ["Te", "6c", 0, 0, 0.2141]], "relaxed_in": "r²SCAN+rVV10", "starting_structure": "a measured one from the Crystallography Open Database"}, "ground_state": {"method": "r²SCAN+rVV10", "program": "our DFT code", "energy_above_hull_meV_per_atom": 0, "magnetic_order": "none"}, "notes_on_the_results": {"notes": ["VASP then relaxed the perfect cell and three of the defect's structures in HSE06, on the same lattice but without dispersion forces. The perfect cell's atoms moved by up to 0.04 Å, which gained 0.05 eV, and the defect's structures were given the same moves beforehand. The valence-band top is the perfect cell's highest level, moved by r²SCAN's step from its k-point to the true top. The gap of 0.87 eV is HSE06's by our DFT code on r²SCAN's structure, plus the 0.01 eV by which relaxing widened it at the cell's k-point. These values leave out spin–orbit coupling, which narrows the ground state's gap by 0.63 eV.", "With r²SCAN+rVV10, VASP also relaxed the states that are stable or nearly so in a larger supercell, of 95 atoms whose images lie 15.2 Å apart, and corrected them likewise. That changed their energies by −0.07 eV at −1. HSE06 wasn't run in that cell, and its energies at those charges are given the same changes.", "As the Fermi level rises through the gap, the defect's charge goes from 0 to −1. (0/−1) is shallow: no deeper state of its hole was found, and a hydrogen-like model with a calculated band mass of 0.23 free-electron masses binds it by under 0.01 eV. No positive state was found to be stable in the gap (though the crossing (+1/−1) lies only 0.14 eV inside the valence band).", "Counting from the valence-band top, the study from r²SCAN+rVV10's energies, in HSE06's gap of 0.86 eV on r²SCAN's structure, has (0/−1) shallow, under 0.01 eV from the valence-band top by a hydrogen-like model.", "At a charge of −1, it has 6 Te at 2.93 to 3.13 Å, where Bi had 6 Te at 3.05 to 3.24 Å.", "At a charge of +1 it can rearrange, but the best such structure that was found misses being stable by 0.27 eV where it comes nearest: it has 6 Te at 2.87 to 3.23 Å, where Bi had 6 Te at 3.05 to 3.24 Å, and lies 0.5 Å off the site, and 2 Te atoms have moved 0.8 to 0.9 Å towards the defect's site.", "In HSE06 some of the charge is in a band at a charge of 0, so that state is left out.", "The defect's own relaxation in HSE06 gained 0.03 eV at +1 and 0.01 eV at −1.", "These further numbers aren't settled. A state at a charge of 0 isn't counted, since some of the charge is in a band. If it is counted, then by HSE06's own states, at +1, 0 and −1, (0/−1) lies 0.13 eV inside the valence band. The energy of so spread a hole depends on the cell. At its one k-point, the perfect crystal's highest filled level lies 0.14 eV below the valence-band top, and the hole gains up to 0.07 eV by exchange with itself.", "Places off the site weren't searched at a charge of −1, and so small an ion may lie lower at one. Only the nearest neighbours are listed, so longer bonds may be left out.", "The remaining notes are on the crystal's structure and ground state.", "Learned potentials relaxed some other structures of this formula and put them higher, and DFT didn't calculate them, so one may still be lower."]}, "run_times": {"this_property": ["Our DFT code, r²SCAN single point, 2 runs (5 atoms): 4 s (64 k-points) and 5 s (338 k-points) on 4 vCPUs (AMD EPYC).", "Our DFT code, r²SCAN single point with band energies, 3 runs (5 atoms): from 5 s (144 k-points, bands at 23 k-points) to 10 s (144 k-points, bands at 94 k-points) on 4 vCPUs (AMD EPYC), summing to 21 s.", "Our DFT code, HSE06 single point with band energies (5 atoms, 100 k-points, bands at 6 k-points): 66 s on 16 vCPUs (AMD EPYC).", "Our DFT code, r²SCAN DFPT Γ-point phonons, permittivity and Born charges with their ground state (5 atoms, 338 k-points, 3,136-point k-mesh for the density and further k-points of its own for the field's response): 84 s on 16 vCPUs (AMD EPYC).", "pydefect, finite-size charge corrections, 15 runs: 2 to 3 s each on 4 vCPUs, summing to 36 s.", "Its runs, timed or not, include those on the perfect crystal, and the semilocal search for the defect's structures."]}}